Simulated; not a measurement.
{"formula": "Y2IrSn", "space_group": "P4/mmm", "property": "electric field gradients and quadrupole couplings", "method": {"name": "r²SCAN", "program": "dft", "known_error": "These runs use's own PAW data, which differ from the ground state's."}, "notes": ["The gradients are for atoms at rest. Vzz is the tensor's principal value of largest size. A coupling is the size of eQVzz/h, for the isotope's tabulated quadrupole moment Q (Stone, IAEA, INDC(NDS)-0833, 2021).", "Spin–orbit coupling is left out, which can move the gradients at and beside Ir and Sn. In our tests it moved some heavy elements' by next to nothing, and Bi's in Bi₂Se₃ by over half."], "caution": "Some of these results are doubtful; see the notes after them.", "values": {"sites": {"Y": {"Vzz_1e21_V_per_m2": -0.94, "asymmetry": 0.0}, "Ir": {"Vzz_1e21_V_per_m2": 8.51, "asymmetry": 0.0, "Vzz_axis": "along c", "isotope": "191Ir", "quadrupole_coupling_size_MHz": 168, "highest_NQR_line_MHz": 83.9}, "Sn": {"Vzz_1e21_V_per_m2": -18.1, "asymmetry": 0.0}}}, "structure": {"cell": {"a": 3.409, "c": 8.046}, "sites": [["Y", "2g", 0, 0, 0.2128], ["Ir", "1c", 0.5, 0.5, 0], ["Sn", "1d", 0.5, 0.5, 0.5]], "relaxed_in": "r²SCAN", "starting_structure": "a calculated one from the Alexandria database"}, "ground_state": {"method": "r²SCAN", "program": "dft", "energy_above_hull_meV_per_atom": 93, "magnetic_order": "none", "kind_of_order_is_decided_in_this_method": false}, "notes_on_the_results": {"notes": ["By Löwdin's projections in the DFT code, Ir's d orbitals hold 8.14 electrons, and dxy + dx²−y² − (dxz + dyz)/2 − dz² is −0.14, with z along the axis of Vzz. These counts move charge from anions to cations, so they compare only between sites with like neighbours, and to about 0.03 electron. A positive imbalance makes Vzz more positive, but uneven p orbitals, which aren't counted, often outweigh it.", "The gradient at Ir is less sure than the known error says.", "At Y and Sn, a coarser mesh of k-points may change the gradient by up to a quarter, or by 0.04 × 10²¹ V/m² where it is small.", "The remaining notes are on the crystal's structure and ground state.", "Another structure of this formula, one from Alexandria in space group P2_1/m, lies 85 meV per atom below the crystal."]}, "run_times": {"this_property": ["r²SCAN single point with electric field gradients (4 atoms, 10,580 k-points): 2.3 min on 4 vCPUs (Intel Xeon).", "r²SCAN single point with electric field gradients on a coarser k-mesh as a check (4 atoms, 4,046 k-points): 59 s on 4 vCPUs (Intel Xeon).", "r²SCAN single point (4 atoms, 2,250 k-points): 29 s on 4 vCPUs (Intel Xeon).", "Together these used 15 vCPU-minutes."]}}